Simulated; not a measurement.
{"formula": "CuNiF5", "space_group": "P-1", "property": "infrared spectrum", "method": {"name": "PBEsol+U (U = 6.2 eV on Ni), from the harmonic vibrations at Γ and the Born charges", "program": "dft", "known_error": "In our tests of r²SCAN on 200 measured infrared and Raman lines of 41 crystals, half of the frequencies were within 1.6% and nine in ten within 7%, soft ones worst, but no intensity was compared with a measurement; none of those tests was on a magnet or was in PBEsol+U."}, "notes": ["By symmetry, the optical modes are 6Ag, seen in Raman spectra alone; and 12Au, seen in infrared spectra alone.", "Only a few kinds of bond are examined in naming a mode's motion, so it may also stretch others.", "The lines are at their harmonic, transverse frequencies. Stability away from Γ wasn't calculated. Intensities are areas, averaged over directions and for a mole of the formula as it's written. A relative one has the largest as 100, and is null where symmetry forbids the line. Only the main shares of the kinetic energy are given.", "The remaining notes are on the crystal's structure and ground state.", "In our tests on five chlorides and bromides, the gap in r²SCAN with a U was up to 1.5 eV too narrow. We have tested no fluoride, whose gap may be several eV too narrow.", "r²SCAN+U can choose the wrong magnetic order, or give one to a crystal that really has none."], "caution": "Some of these results are doubtful; see the notes after them.", "structure": {"cell": {"a": 3.788, "b": 4.769, "c": 5.129, "alpha": 92.65, "beta": 102.57, "gamma": 107.26}, "sites": [["Cu", "1a", 0, 0, 0], ["Ni", "1g", 0, 0.5, 0.5], ["F", "1h", 0.5, 0.5, 0.5], ["F", "2i", 0.0967, 0.8545, 0.308], ["F", "2i", 0.2081, 0.7606, 0.853]], "relaxed_in": "r²SCAN+U (U = 2.4 eV on Ni)", "starting_structure": "a calculated one, made by putting other elements into a structure from the Materials Project or the Crystallography Open Database and relaxing it with the learned potential PET-OMat"}, "values": {"infrared_active_lines": 12, "strongest_line_cm-1": 651, "its_intensity_km_per_mol": 392, "total_intensity_km_per_mol": 1399, "highest_polar_longitudinal_frequency_cm-1": 672, "lines": [{"frequency_cm-1": 116, "symmetry": "Ag", "relative_intensity": null, "raman_active": true, "kinetic_energy": "F 100%"}, {"frequency_cm-1": 117, "symmetry": "Au", "relative_intensity": 7, "raman_active": false, "kinetic_energy": "F 81%"}, {"frequency_cm-1": 138, "symmetry": "Au", "relative_intensity": 0, "raman_active": false, "kinetic_energy": "F 40%, Ni 37%, Cu 23%"}, {"frequency_cm-1": 150, "symmetry": "Ag", "relative_intensity": null, "raman_active": true, "kinetic_energy": "F 100%"}, {"frequency_cm-1": 161, "symmetry": "Au", "relative_intensity": 4, "raman_active": false, "kinetic_energy": "F 85%"}, {"frequency_cm-1": 183, "symmetry": "Au", "relative_intensity": 25, "raman_active": false, "kinetic_energy": "F 64%, Ni 33%"}, {"frequency_cm-1": 205, "symmetry": "Au", "relative_intensity": 25, "raman_active": false, "kinetic_energy": "Ni 52%, F 25%, Cu 22%"}, {"frequency_cm-1": 230, "symmetry": "Ag", "relative_intensity": null, "raman_active": true, "kinetic_energy": "F 100%"}, {"frequency_cm-1": 241, "symmetry": "Au", "relative_intensity": 10, "raman_active": false, "kinetic_energy": "F 59%, Ni 24%, Cu 17%"}, {"frequency_cm-1": 253, "symmetry": "Au", "relative_intensity": 13, "raman_active": false, "kinetic_energy": "F 63%, Cu 26%"}, {"frequency_cm-1": 316, "symmetry": "Ag", "relative_intensity": null, "raman_active": true, "kinetic_energy": "F 100%"}, {"frequency_cm-1": 321, "symmetry": "Au", "relative_intensity": 3, "raman_active": false, "kinetic_energy": "F 67%, Ni 17%, Cu 15%"}, {"frequency_cm-1": 353, "symmetry": "Au", "relative_intensity": 11, "raman_active": false, "kinetic_energy": "F 75%"}, {"frequency_cm-1": 487, "symmetry": "Ag", "relative_intensity": null, "raman_active": true, "kinetic_energy": "F 100%", "motion": "stretches Cu–F"}, {"frequency_cm-1": 532, "symmetry": "Ag", "relative_intensity": null, "raman_active": true, "kinetic_energy": "F 100%", "motion": "stretches Cu–F"}, {"frequency_cm-1": 567, "symmetry": "Au", "relative_intensity": 93, "raman_active": false, "kinetic_energy": "F 78%, Ni 21%"}, {"frequency_cm-1": 607, "symmetry": "Au", "relative_intensity": 65, "raman_active": false, "kinetic_energy": "F 65%, Cu 35%", "motion": "stretches Cu–F"}, {"frequency_cm-1": 651, "symmetry": "Au", "relative_intensity": 100, "raman_active": false, "kinetic_energy": "F 65%, Cu 35%", "motion": "stretches Cu–F"}]}, "ground_state": {"method": "r²SCAN+U", "program": "dft", "energy_above_hull_meV_per_atom": 102, "magnetic_order": "antiferromagnetic", "kind_of_order_is_decided_in_this_method": false}, "notes_on_the_results": {"notes": ["In r²SCAN+U the gap is under 0.3 eV, so the crystal was relaxed again in PBEsol+U, with a U of 6.2 eV on Ni. These results are for that crystal, and the structure that is given is the one from which it began. The new cell is 2.9% larger, and its gap on the k-mesh is 0.51 eV.", "The second strongest line, at 567 cm⁻¹, is 93% as strong as the strongest, so a small error could make them change places.", "The Born charges, as means over directions and each element's atoms, are 1.84 for Cu, 2.42 for Ni and −0.85 for F. A line's dipole needn't follow from the mean Born charges, since their principal values run from 0.92 to 2.37 for Cu and from −2.10 to −0.17 for F.", "The remaining notes are on the crystal's structure and ground state.", "The magnetic order is undecided, since the lowest states are too close to rank with confidence."]}, "run_times": {"this_property": ["PBEsol+U single point, 2 runs (14 atoms, 60 k-points, spin-polarised): 11 to 17 s each on 4 vCPUs (Intel Xeon).", "PBEsol+U single point, 2 runs (14 atoms, spin-polarised): 9 s (240 k-points) and 33 s (288 k-points) on 16 vCPUs.", "PBEsol+U search for the lowest filling of the orbitals (14 atoms, 16 k-points, spin-polarised, light settings): 17 s on 4 vCPUs (Intel Xeon).", "PBEsol+U relaxation (14 atoms, 112 k-points, spin-polarised, 7 steps): 13 s on 16 vCPUs (AMD EPYC).", "PBEsol+U single point with band energies, 3 runs (14 atoms, 240 k-points, spin-polarised): from 10 s (bands at 15 k-points) to 25 s (bands at 62 k-points) on 16 vCPUs, summing to 59 s.", "PBEsol+U DFPT Γ-point phonons, permittivity and Born charges with their ground state (14 atoms, 240 k-points, 588-point k-mesh for the density and further k-points of its own for the field's response, spin-polarised): 5.6 min on 32 vCPUs (Intel Xeon).", "Together these used 3.6 vCPU-hours."]}}